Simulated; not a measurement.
{"formula": "K3CeBi2Te6", "space_group": "C2/m", "property": "effective masses", "method": {"name": "r²SCAN+rVV10 without spin–orbit coupling or phonons, as the bare bands' conductivity masses, averaged over each edge's carriers at 300 K", "program": "The DFT code and BoltzTraP2 26.3.1"}, "notes": ["A carrier's mass is the harmonic mean over directions.", "The distance to the next band is the least at one k-point, among the states within 0.1 eV of the edge.", "A density-of-states mass is that of one band with both spins which would hold as many carriers.", "The moments are held in their order, which a real crystal may have lost at 300 K. Another order, even of nearly the same energy, can halve or double a heavy mass.", "Values are capped at 50 mₑ. A heavier mass is only rough, and the interpolation's noise can make it far too light.", "Coordinates of k are in the reciprocal axes of the conventional cell.", "The remaining notes are on the crystal's structure and ground state.", "r²SCAN leaves the 4f electron of trivalent Ce at the Fermi level, which can make an insulator a metal. A partly filled 4f shell has several states in r²SCAN, and a calculation can end in one that is up to 0.1 eV per atom above the lowest.", "The ground state's two gaps alone don't show whether spin–orbit coupling has inverted the bands.", "With spin–orbit coupling a gap in r²SCAN+rVV10 is usually too narrow, unless the bands are inverted, so it needn't be nearer the real one than the gap without.", "r²SCAN+rVV10 can choose the wrong magnetic order, or give one to a crystal that really has none."], "caution": "Some of these results are doubtful; see the notes after them.", "structure": {"cell": {"a": 7.927, "b": 13.732, "c": 8.551, "beta": 108.02}, "sites": [["K", "2a", 0, 0, 0], ["K", "4g", 0, 0.334, 0], ["Ce", "2d", 0, 0.5, 0.5], ["Bi", "4h", 0, 0.1669, 0.5], ["Te", "4i", 0.2333, 0, 0.7162], ["Te", "8j", 0.2415, 0.3306, 0.7162]], "relaxed_in": "r²SCAN+rVV10", "starting_structure": "a calculated one from the Alexandria database"}, "values": {"electron_mass_mₑ": 12, "electron_masses_by_direction_mₑ": {"along a": 8.1, "along b": 8.1, "normal to the ab plane": "over 50"}, "electron_density_of_states_mass_mₑ": 6.4, "effective_density_of_conduction_states_at_300_K_per_cm3": 4.1e+20, "conduction_bottom_at": "Γ", "distance_to_the_next_conduction_band_of_its_spin_eV": 0.0, "distance_to_the_conduction_bottom_of_the_other_spin_eV": 0.17, "hole_mass_mₑ": "over 50", "hole_masses_by_direction_mₑ": {"at 10° from [10−1]": "over 50", "along b": "over 50", "at 5° from [101]": "over 50"}, "hole_density_of_states_mass_mₑ": 19, "effective_density_of_valence_states_at_300_K_per_cm3": 2.1e+21, "valence_top_at": "zone-boundary point k = (0, 1, 0)", "distance_to_the_next_valence_band_of_its_spin_eV": 0.96, "distance_to_the_valence_top_of_the_other_spin_eV": 0.96}, "ground_state": {"method": "r²SCAN+rVV10", "program": "dft", "energy_above_hull_meV_per_atom": 6, "magnetic_order": "ferromagnetic", "kind_of_order_is_decided_in_this_method": false}, "notes_on_the_results": {"notes": ["Spin–orbit coupling, which is left out, takes much of r²SCAN+rVV10's gap, so the real masses may be far from these, and even several times lighter.", "Electrons, whose edge lies at Γ: 8.07 mₑ along a, 8.14 along b and 110 normal to the ab plane, with a harmonic mean of 11.7. Their density-of-states mass, that of one band with both spins which would hold as many carriers as all their valleys do, is 6.39 mₑ. At the edge's own wavevector, the next band of its spin lies 0.11 eV higher. Among the states within 0.1 eV of the edge, that vertical distance falls to zero. The other spin's edge lies about 0.17 eV higher.", "The valence band comes within 0.02 eV of its top at Γ too.", "Holes, whose edge lies at the zone-boundary point k = (0, 1, 0): 12000 mₑ at 10° from [10−1], 13000 along b and 19000 at 5° from [101], with a harmonic mean of 14000. Their band comes within 0.02 eV of that edge at Γ, where the gap counts as direct. Their density-of-states mass, that of one band with both spins which would hold as many carriers as all their valleys do, is 19.4 mₑ. At the edge's own wavevector, the next band of its spin lies 0.96 eV lower. Among the states within 0.1 eV of the edge, that vertical distance is no smaller. The other spin's edge lies about 0.96 eV lower.", "HSE06 puts the conduction bottom at zone-boundary point k = (0, 0, 0.5), so the electrons' masses may differ from these.", "The gap of these bands, 1.05 eV, is well under HSE06's, 2.42, so their edges may be other states than the real ones, or have other shapes.", "The conduction band may be cerium's 4f, which r²SCAN misplaces.", "The remaining notes are on the crystal's structure and ground state.", "The magnetic order is undecided, since the lowest states are too close to rank with confidence.", "Beside the open 4f shell of trivalent Ce, the gap in r²SCAN+rVV10 usually opens at the 4f levels, and one of this size was typically a third of HSE06's in our tests."], "on_the_method": {"known_error": "We have no test on magnets or on bands as narrow as its electrons' and holes', whose masses depend strongly on the functional, and whose real carriers often hop as small polarons."}}, "run_times": {"this_property": ["r²SCAN+rVV10 single point with band energies, 7 runs (12 atoms, 128 k-points, spin-polarised): from 2.6 min (bands at 39 k-points) to 6.2 min (bands at 246 k-points) on 16 vCPUs (Intel Xeon), summing to 34 min.", "BoltzTraP2, band interpolation and Boltzmann transport (12 atoms, 8 bands, 485 irreducible k-points): 6 s on 4 vCPUs (AMD EPYC).", "Together these used 9.0 vCPU-hours."]}}